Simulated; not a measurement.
{"formula": "Ag2InSe2S", "space_group": "Cc", "property": "electric field gradients and quadrupole couplings", "method": {"name": "r²SCAN+rVV10", "program": "dft", "known_error": "In our tests on 74 crystals, 83 quadrupole couplings of various elements lay typically 10% from the measured ones, and within 25% four times in five, though small ones can be far off."}, "notes": ["The gradients are for atoms at rest. Vzz is the tensor's principal value of largest size. A coupling is the size of eQVzz/h, for the isotope's tabulated quadrupole moment Q (Stone, IAEA, INDC(NDS)-0833, 2021). A site's number counts its element's sites in the structure's order.", "Spin–orbit coupling is left out, which can move the gradients at and beside In. In our tests it moved some heavy elements' by next to nothing, and Bi's in Bi₂Se₃ by over half."], "caution": "Some of these results are doubtful; see the notes after them.", "structure": {"cell": {"a": 7.18, "b": 12.631, "c": 7.114, "beta": 107.46}, "sites": [["Ag", "4a", 0, 0.0909, 0], ["Ag", "4a", 0.0368, 0.2509, 0.4857], ["In", "4a", 0.0272, 0.4129, 0.0078], ["Se", "4a", 0.3911, 0.0851, 0.1237], ["Se", "4a", 0.4034, 0.4144, 0.122], ["S", "4a", 0.3965, 0.2458, 0.6248]], "relaxed_in": "r²SCAN+rVV10", "starting_structure": "a calculated one from the Open Quantum Materials Database"}, "values": {"sites": {"Ag1": {"Vzz_1e21_V_per_m2": -3.26, "asymmetry": 0.07}, "Ag2": {"Vzz_1e21_V_per_m2": 2.73, "asymmetry": 0.95}, "In": {"Vzz_1e21_V_per_m2": 3.54, "asymmetry": 0.98, "isotope": "115In", "quadrupole_coupling_size_MHz": 66.0, "highest_NQR_line_MHz": 10.1}, "Se1": {"Vzz_1e21_V_per_m2": -12.4, "asymmetry": 0.59}, "Se2": {"Vzz_1e21_V_per_m2": 7.9, "asymmetry": 0.92}, "S": {"Vzz_1e21_V_per_m2": 4.06, "asymmetry": 0.29, "isotope": "33S", "quadrupole_coupling_size_MHz": 6.82, "highest_NQR_line_MHz": 3.45}}}, "ground_state": {"method": "r²SCAN+rVV10", "program": "dft", "energy_above_hull_meV_per_atom": 87, "magnetic_order": "none"}, "notes_on_the_results": {"notes": ["By Löwdin's projections, In's p orbital along the axis of Vzz holds 0.52 electrons, and the two across it 0.53 each on average. These counts move charge from anions to cations, so they compare only between sites with like neighbours, and to about 0.03 electron. In our tests an imbalance of under 0.2 electron followed the gradient poorly.", "At Ag1, Ag2, Se1, Se2 and S, a coarser mesh of k-points may change the gradient by up to a quarter, or by 0.04 × 10²¹ V/m² where it is small.", "Where the asymmetry is near 1, Vzz's sign and axis say little."]}, "run_times": {"this_property": ["r²SCAN+rVV10 single point with electric field gradients, 2 runs (12 atoms): 29 s (288 k-points) and 39 s (600 k-points) on 16 vCPUs (AMD EPYC).", "r²SCAN+rVV10 single point (12 atoms, 288 k-points): 45 s on 16 vCPUs (AMD EPYC).", "Together these used 30 vCPU-minutes."]}}